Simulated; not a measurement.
{"formula": "CaF2", "space_group": "Pnma", "property": "orbital make-up of the electronic states", "method": {"name": "r²SCAN, with Löwdin's projections of the states", "program": "our DFT code", "known_error": "In our tests on 61 crystals, our DFT code and VASP agreed within 0.05 eV on a centre and 1 point on a share nine times in ten, but another choice of orbitals often changes a share by 10 to 60% of itself, and typically moves a centre by 0.1 eV, or by 0.3 for an early metal's d and 0.7 for a metal's p."}, "notes": ["Our DFT code projects the states on free atoms' orbitals, made orthogonal by Löwdin's method, and our own script averages over energy, so counts and shares are approximate.", "A shell's centre is the mean energy of the middle 80% of its filled states, over all its element's atoms, and its marks are the means around their 10% and 90% points. Its count includes its share of the bonds, so a formally empty shell has one too.", "What a shell has below the lowest energy that is counted, as in the 2s bands of N, O and F, is left out, so its count can be short.", "Energies are from the valence-band top, and states are counted down to −12 eV. A shell may have gaps between its marks, so its centre is a mean and needn't be a level. Weight in a distant band can pull a mark far out, and the centre too.", "The shares of the highest filled and the lowest empty state are means over any states that are degenerate with them. Those within 0.3 eV can differ, since a flatter band nearby can outweigh that state.", "The rest of the states lies in shells that aren't named, such as most elements' outer s, or in no orbital, as between the atoms. At the lowest empty state it is so large that the named shells are a poor description. Most metals' empty p shells aren't projected on, so their neighbours' counts and shares take in part of that weight.", "The empty d shell of Ca is projected on for the shares, and not for the counts.", "The d shell of Ca is wide enough to take in part of the neighbours' states, so its weight in the filled states can be too high.", "The remaining notes are on the crystal's structure and ground state.", "A real form can lie above another if it is made at high pressure or temperature. DFT can also misrank two forms, as r²SCAN puts rutile above anatase, and hcp Co above bcc.", "The gap of a halide in r²SCAN is typically 25 to 35% too narrow, by our tests."], "structure": {"cell": {"a": 5.927, "b": 3.563, "c": 6.972}, "sites": [["Ca", "4c", 0.2492, 0.25, 0.111], ["F", "4c", 0.3573, 0.25, 0.426], ["F", "4c", 0.479, 0.25, 0.8355]], "relaxed_in": "r²SCAN", "starting_structure": "a calculated one from the Materials Project"}, "values": {"filled_shells": {"F 2p": {"electrons_per_atom": 5.8, "centre_eV": -1.14, "lower_mark_eV": -2.3, "upper_mark_eV": -0.3}}, "shares_within_0.3_eV_of_the_valence_band_top_percent": {"F 2p": 98, "Ca 3d": 1, "the rest": 1}, "shares_within_0.3_eV_of_the_conduction_band_bottom_percent": {"Ca 3d": 64, "F 2p": 2, "the rest": 34}, "shares_of_the_highest_filled_state_percent": {"F 2p": 99, "the rest": 1}, "shares_of_the_lowest_empty_state_percent": {"Ca 3d": 7, "the rest": 93}}, "ground_state": {"method": "r²SCAN", "program": "our DFT code", "energy_above_hull_meV_per_atom": 35, "magnetic_order": "none"}, "notes_on_the_results": {"notes": ["The remaining notes are on the crystal's structure and ground state.", "The crystal lies 35 meV per atom above another structure of this formula, a measured one (COD 2300449) in space group Fm-3m."]}, "run_times": {"this_property": ["Our DFT code, r²SCAN single point with density of states, 2 runs (12 atoms, 140 k-points, 1,280-point k-mesh for the density of states): 14 s each on 16 vCPUs (AMD EPYC).", "Of these, the runs added for the analysis of the shells (methods run: r²SCAN) used 3.7 vCPU-minutes.", "Of these, the runs added for the analysis of the band edges (methods run: r²SCAN) used 3.7 vCPU-minutes.", "A calculation may also rest on runs that weren't added for it."]}}